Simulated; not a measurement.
{"formula": "Na3InCl6", "space_group": "P-31c", "property": "Seebeck coefficient against doping and temperature", "of": {"carriers": "holes"}, "method": {"name": "Boltzmann equation at a constant relaxation time, on r²SCAN's bands with spin–orbit coupling and without rVV10", "program": "The DFT code and BoltzTraP2 26.3.1", "known_error": "In our only tests with gaps over 1 eV in r²SCAN, on three oxides and TiCoSb, whose gaps reach 2.2 eV, it fell short of all 14 measured coefficients, typically by a third. Our checks add no k-points between the lines that a note describes, so a value can occasionally be off by several times what they show, above all where many bands cross near an edge, as in a supercell."}, "notes": ["Each mass is that of one parabolic band with as many holes and the same conductivity or Seebeck coefficient.", "The values without an axis are for grains of all orientations side by side.", "While one sign of carrier conducts, the coefficient depends on how the relaxation time changes with energy, and not on its length. The second set of values has scattering in proportion to the density of states, which in doped crystals missed measurements by more, nearly always falling short, and sometimes had the wrong sign.", "Doping only moves the Fermi level in the static crystal's bands, which is crude at 10²¹ per cm³. Phonon drag and polarons are left out, and whether the crystal can be so doped or so heated isn't calculated.", "The remaining notes are on the crystal's structure and ground state.", "The gap of a halide in r²SCAN+rVV10 is typically 25 to 35% too narrow, by our tests."], "caution": "Some of these results are doubtful; see the notes after them.", "values": {"net_doping_per_cm3": [1e+18, 1e+19, 1e+20, 1e+21], "seebeck_coefficient_microvolt_per_K": {"300 K": [813, 614, 416, 216], "600 K": [871, 673, 474, 276], "900 K": [912, 713, 515, 317]}, "seebeck_coefficient_with_scattering_by_density_of_states_microvolt_per_K": {"300 K": [807, 609, 411, 215], "600 K": [876, 678, 479, 282], "900 K": [919, 721, 522, 325]}, "seebeck_coefficient_by_axis_microvolt_per_K": {"a": {"300 K": [814, 615, 417, 216], "600 K": [866, 667, 469, 270], "900 K": [903, 705, 507, 309]}, "c": {"300 K": [810, 611, 413, 218], "600 K": [889, 690, 492, 296], "900 K": [936, 737, 539, 342]}}, "conductivity_over_relaxation_time_1e18_per_ohm_m_s": {"300 K": [0.0016, 0.016, 0.16, 1.5], "600 K": [0.001, 0.01, 0.1, 0.98], "900 K": [0.00081, 0.0081, 0.081, 0.79]}, "conductivity_over_relaxation_time_by_axis_1e18_per_ohm_m_s": {"a": {"300 K": [0.0019, 0.019, 0.19, 1.8], "600 K": [0.0012, 0.012, 0.12, 1.1], "900 K": [0.0009, 0.009, 0.09, 0.88]}, "c": {"300 K": [0.0011, 0.011, 0.1, 0.95], "600 K": [0.00072, 0.0072, 0.072, 0.69], "900 K": [0.00063, 0.0063, 0.063, 0.62]}}, "fermi_level_below_the_valence_band_top_eV": {"300 K": [-0.2, -0.14, -0.08, -0.02], "600 K": [-0.45, -0.33, -0.21, -0.09], "900 K": [-0.7, -0.52, -0.35, -0.16]}, "conductivity_mass_in_electron_masses": {"300 K": [17, 17, 17, 19], "600 K": [27, 27, 28, 29], "900 K": [35, 35, 35, 36]}, "seebeck_mass_in_electron_masses": {"300 K": [12, 12, 12, 11], "600 K": [9.3, 9.3, 9.3, 9.1], "900 K": [8.5, 8.5, 8.5, 8.4]}, "highest_power_factor_over_relaxation_time_1e10_W_per_m_K2_s": {"300 K": 7.0, "600 K": 7.5, "900 K": 7.9}, "doping_at_that_power_factor_per_cm3": {"300 K": 1e+21, "600 K": 1e+21, "900 K": 1e+21}, "seebeck_coefficient_at_that_power_factor_microvolt_per_K": {"300 K": 216, "600 K": 276, "900 K": 317}, "gap_of_these_bands_eV": 4.58}, "structure": {"cell": {"a": 6.825, "c": 12.326}, "sites": [["Na", "2a", 0, 0, 0.25], ["Na", "4f", "1/3", "2/3", 0.5377], ["In", "2c", "1/3", "2/3", 0.25], ["Cl", "12i", 0.0444, 0.3608, 0.1279]], "relaxed_in": "r²SCAN+rVV10", "starting_structure": "a calculated one from the Materials Project"}, "ground_state": {"method": "r²SCAN+rVV10", "program": "dft", "energy_above_hull_meV_per_atom": 0, "magnetic_order": "none"}, "notes_on_the_results": {"notes": ["The holes are so heavy that they may hop rather than move in bands, which the calculation assumes.", "The bands have a gap of 4.58 eV, against a gap of 4.58 eV without spin–orbit coupling.", "The sums count the calculated bands' states within 1.2 eV of the band edges, with BoltzTraP2's limit on the Fermi function's argument (fd._FD_XMAX) set to 60. For the second set, our script finds the mean squared velocity at each energy in bins of 0.005 meV, on up to eight randomly shifted k-meshes.", "BoltzTraP2 interpolated the bands from 422 k-points that symmetry leaves distinct, and misses further points near the edges by about 1 meV. The crystal's lattice planes lie up to 12.3 Å apart, so each k-point near a band edge was put on a line of 16 across the zone, at right angles to those planes. As a check, the sums were repeated with lines of half as many, and with a Fourier series that is smoother from one line to the next, each time with other random shifts. That changes the given tables of Seebeck coefficients and conductivities by 3% or less, with a coefficient's size taken as at least 86 μV/K and at most 500.", "The highest power factor is sought among the dopings of 10¹⁷ to 10²¹ per cm³ that give the coefficient the carriers' own sign, and leave the Fermi level within 0.5 eV of the gap. At 300, 600 and 900 K it is still rising at one of those limits."]}, "run_times": {"this_property": ["r²SCAN single point, 2 runs (20 atoms): 9 s (32 k-points) and 13 s (75 k-points) on 4 vCPUs (AMD EPYC).", "r²SCAN single point with band energies (20 atoms, 32 k-points, bands at 25 k-points): 6 s on 16 vCPUs (AMD EPYC).", "r²SCAN single point with band energies (20 atoms, 32 k-points, bands at 16 k-points): 16 s on 4 vCPUs (AMD EPYC).", "r²SCAN+SOC single point with band energies, 3 runs (20 atoms, 32 k-points): from 11 s (bands at 3 k-points) to 34 s (bands at 50 k-points) on 16 vCPUs, summing to 63 s.", "r²SCAN+SOC single point with band energies, 2 runs (20 atoms, 32 k-points): 1.8 min (bands at 196 k-points) and 3.5 min (bands at 195 k-points) on 16 vCPUs (Intel Xeon).", "BoltzTraP2, band interpolation and Boltzmann transport, 3 runs (20 atoms, 26 bands): from 17 s to 26 s (both of those: 422 irreducible k-points) on 4 vCPUs (AMD EPYC), summing to 61 s.", "Together these used 1.8 vCPU-hours."]}}